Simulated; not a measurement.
{"formula": "CuGaAlO4", "space_group": "P4_122", "property": "magnetic ground state among collinear orders", "method": {"name": "r²SCAN", "program": "dft", "known_error": "On insulators without a U in our tests, it told rightly whether a magnet has a net moment or is an antiferromagnet in 124 of 135, missed measured ordered moments by 0.4 μB on average, and gave an order to 9 of 22 that really have none. Its competing phases and elements may have used any of our builds. Put on one zero, their energies agreed within 0.13 meV per atom in nine of ten, but about one magnetic run in fifty ended in another state."}, "notes": ["The moments are spins alone, and a site's is that within a sphere whose radius is about 0.4 of its atom's shortest bond.", "A label such as O1 counts that element's sites, in the structure's order."], "caution": "Some of these results are doubtful; see the notes after them.", "values": {"magnetic_order": "antiferromagnetic", "kind_of_order_is_decided_in_this_method": true, "net_moment_μB_per_formula_unit": 0.0, "site_moments_μB": {"Cu": [0.68, -0.68], "O1": [0.07, -0.07], "O2": [0.06, -0.06]}, "list_of_orders": [{"order": "the ground state's order (spins opposed in all of the Cu–Cu pairs at 2.88 Å, none at 4.99 Å and all at 5.14 Å)", "energy_meV_per_magnetic_atom": -21}, {"order": "spins opposed in half of the Cu–Cu pairs at 2.88 Å, half at 4.99 Å and none at 5.14 Å", "energy_meV_per_magnetic_atom": -21}, {"order": "spins opposed in none of the Cu–Cu pairs at 2.88 Å, all at 4.99 Å and all at 5.14 Å", "energy_meV_per_magnetic_atom": -20}, {"order": "spins opposed in none of the Cu–Cu pairs at 2.88 Å, half at 4.99 Å and half at 5.14 Å", "energy_meV_per_magnetic_atom": -10.1}, {"order": "parallel spins", "energy_meV_per_magnetic_atom": 0}]}, "structure": {"cell": {"a": 5.679, "c": 8.469}, "sites": [["Cu", "4a", 0, 0.2426, 0], ["Ga", "4c", 0.256, 0.256, 0.375], ["Al", "4b", 0.5, 0.2455, 0], ["O", "8d", 0.0217, 0.2653, 0.7357], ["O", "8d", 0.2646, 0.4823, 0.985]], "relaxed_in": "r²SCAN", "starting_structure": "a calculated one from the Open Quantum Materials Database"}, "ground_state": {"method": "r²SCAN", "program": "dft", "energy_above_hull_meV_per_atom": 30}, "notes_on_the_results": {"notes": ["By their coarse meshes of k-points, the list's energies can be several meV off.", "Spins are opposed in all of the Cu–Cu pairs at 2.88 Å.", "This is the lowest state found from nine collinear starts. The list's distances and energies, per Cu, are from rougher runs with fewer k-points, on the structure relaxed from parallel spins. With the two compared states relaxed and with the full k-points, this state lies 21 meV per Cu below parallel spins. The list leaves out further states, from +0.5 up.", "Without a U, the gap in r²SCAN of a compound with moments on an open d shell can be several times too narrow."]}}